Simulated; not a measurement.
{"formula": "SrCu4Sn2", "space_group": "I4/mcm", "property": "surface energy and work function", "of": {"face": "(1 1 0)", "termination": "half a plane of Sr, with Sn at 1.01 Å beneath it as cut"}, "method": {"name": "r²SCAN on a slab", "program": "dft", "known_error": "In our r²SCAN tests, work functions were 0.2 eV too low on average and up to 0.7 (37 faces of 16 crystals), and five elements' mean surface energies within 21% of measurement; compounds' are untested."}, "notes": ["The surface stress is rough: in our test on one face of a metal, it went from 0.8 to 1.9 N/m with the mesh and the thickness.", "The cut leaves half of one plane on each side, and a face that ends in a whole plane can have very different values.", "The slab is bare and stoichiometric. A learned potential (PET-OMat) chose its cut and starting positions, from which r²SCAN relaxed it. A reconstruction may have been missed, and no other thickness was tried.", "The values leave out spin–orbit coupling."], "values": {"surface_energy_J_per_m2": 0.95, "work_function_eV": 2.57, "tensile_surface_stress_averaged_over_directions_N_per_m": 0.9, "outer_atoms_move_out_from_slab_middle_A": {"Sr": -0.2}}, "structure": {"cell": {"a": 8.182, "c": 7.737}, "sites": [["Sr", "4a", 0, 0, 0.25], ["Cu", "16l", 0.1334, 0.6334, 0.1605], ["Sn", "8h", 0.3372, 0.8372, 0]], "relaxed_in": "r²SCAN", "starting_structure": "a calculated one from the Materials Project", "slab": {"atoms": 28, "thickness_A": 11.6, "surface_cell": {"a": 6.96, "b": 6.96, "gamma": 112.5}}}, "ground_state": {"method": "r²SCAN", "program": "dft", "energy_above_hull_meV_per_atom": 34, "magnetic_order": "none"}, "notes_on_the_results": {"notes": ["The cut breaks 17.9 Sr–Cu (3.27 Å), 17.9 Sr–Sn (3.62 Å), 8.9 Cu–Sn (2.67 Å), 4.5 Cu–Cu (3.03 Å) and 4.5 Sr–Sr (3.87 Å) bonds per nm², for the two new faces together.", "Another cut of this face gives 1.04 J/m², as the mean of its two sides."]}, "run_times": {"this_property": ["The learned potential PET-OMat, first guess at the structure, which DFT may not use (14 atoms): 10 s on 4 vCPUs (AMD EPYC).", "The learned potential PET-OMat, screening and relaxations of candidate slabs, 4 runs (at most 112 atoms): from 57 s (1 face) to 8.0 min (13 faces) on 16 vCPUs (AMD EPYC), summing to 12 min.", "r²SCAN relaxation in a fixed cell, 2 runs (cell with vacuum): 5 s (28 atoms, 36 k-points, 5 steps) and 5 s (56 atoms, 15 k-points, 4 steps) on one H100 GPU.", "r²SCAN relaxation in a fixed cell (28 atoms, 36 k-points, cell with vacuum, 4 steps): 3.0 min on 4 vCPUs (Intel Xeon).", "r²SCAN single point, 6 runs: from 1.9 min (14 atoms, 768 k-points) to 6.5 min (56 atoms, 28 k-points, cell with vacuum) on 4 vCPUs (Intel Xeon), summing to 20 min.", "r²SCAN relaxation in a fixed cell (28 atoms, 36 k-points, cell with vacuum, 5 steps): 47 s on 16 vCPUs (AMD EPYC).", "r²SCAN single point (28 atoms, 64 k-points, cell with vacuum): 53 s on 16 vCPUs (AMD EPYC).", "Together these used 5.2 vCPU-hours and 10 s of an H100.", "These runs were for 4 cuts of its faces together."]}}